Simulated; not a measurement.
{"property": "migration barrier of a dopant or an impurity", "host": "HfO2", "host_structure": "monoclinic", "guest": "Al", "defect": "interstitial Al", "charge": 3, "unpaired_electrons": 0, "choice_of_charge": "A rough first look in r²SCAN tried the charges +3 and +1. This one was taken as the lowest of those over part of the gap. It needn't be the stable one at a given Fermi level.", "definition": "The highest point of the lowest path that was found on which the guest can travel without end in at least one direction, counted from the defect's lowest form (a form is a relaxed local minimum), at a fixed charge and spin. As for diffusion in equilibrium, the path needn't pass through that form, though a guest that starts there has to get out of it first. The guest may take a host atom's site while that atom stays beside it (within 3.3 Å for the lowest form, unless the path has a lower one, and about 4.7 Å on the way, or 0.3 Å more in the larger cell). It leaves out the energy to form the defect, and any trapping at others.", "method": "Plane-wave PAW DFT in our DFT code, on the host's r²SCAN lattice, with the supercell fixed and all atoms free. Forms were relaxed from many starts and joined by climbing-image elastic bands, in r²SCAN at 420 eV, in 96 sites with one mean-value k-point. The search then went on from its low forms and hops in 240 sites with the Γ point. In all it took 129 relaxations and 107 bands in r²SCAN. r²SCAN's barrier is from single points on the deciding structures, at 520 eV with one mean-value k-point. HSE06's adds to each of those the change from r²SCAN to HSE06 in the 96-site cell, where both relaxed the forms and the bands. HSE06 had no search of its own. The barrier has no spin polarisation. Single points at 420 eV, with the searches' k-points, then tested the lowest form and the highest saddle against r²SCAN's triplet and, if that lay under 2.5 eV above, against a start with opposite spins. Warnings about magnetism can come from those. A charged cell has a uniform background, and no correction, which would nearly cancel in a barrier. There is no zero-point, thermal, spin–orbit or added dispersion term.", "known_errors": "Against measured barriers of interstitials, r²SCAN missed 13 in covalent semiconductors, mostly silicon, by 0.11 eV on average (at worst 0.75 too low); 5 of H, Li and He in TiO₂, SnO₂ and In₂O₃ by 0.42 eV on average (at worst 1.15 too low); and 10 loosely measured ones, most in nitrides, by 0.43 eV on average (at worst 1.15 too low). HSE06 did about as well. None was of a halogen or in HfO₂, ZrO₂ or Al₂O₃, and a measured barrier can include trapping or be along a harder direction. The search can miss a lower form or path. A second one, with other random starts and twice the effort, moved 3 of 97 barriers by over 0.1 eV. VASP, on the same structures, came within 0.02 eV of 18 r²SCAN barriers of closed-shell defects in hosts with a gap, on average, and 0.11 at worst.", "migration_barrier_eV": {"r2SCAN": 2.44, "HSE06": 2.49}, "r2SCAN_barrier_is_for_travel": "within the (1 0 0) plane", "directions": {"about": "These are r²SCAN's as relaxed, and those by extent count from form A. Directions and planes are in the conventional cell, and stand for their equivalents, which together may span more dimensions than one path does. All but the lowest had a lighter search, and so are upper bounds.", "r2SCAN_barriers_by_extent_of_travel_eV": {"within the (1 0 0) plane": 2.43, "in all three dimensions": 2.8}}, "path": {"about": "Structures and energies here are r²SCAN's as relaxed, before the final single points, and energies count from form A. A letter stands for all of a form's copies by symmetry, and a hop may be taken either way. Up to five of the lowest forms are listed, with those on the path. Other atoms than those named may lie well off their sites.", "forms": {"A": {"r2SCAN_energy_eV": 0.0, "is": "Al between the sites. Nearest to the guest are 5 O at 1.78 to 1.87 Å."}, "B": {"r2SCAN_energy_eV": 0.71, "is": "Al between the sites. Nearest to the guest are 5 O at 1.76 to 2.02 Å."}, "C": {"r2SCAN_energy_eV": 1.31, "is": "Al between the sites, with a displaced Hf atom 2.7 Å from it. Nearest to the guest are 4 O at 1.71 to 1.83 Å."}, "D": {"r2SCAN_energy_eV": 1.96, "is": "Al between the sites. Nearest to the guest are 5 O at 1.81 to 1.90 Å."}, "E": {"r2SCAN_energy_eV": 2.14, "is": "Al between the sites. Nearest to the guest are 4 O at 1.66 to 1.76 Å."}}, "hops": [{"hop": 1, "between": ["A", "E"], "largest_moves": "Al by 1.7 Å", "r2SCAN_energies_along_it_eV": [0.0, 0.64, 2.43, 2.24, 2.14], "is_the_highest": true}, {"hop": 2, "between": ["E", "A"], "largest_moves": "Al by 2.0 Å", "r2SCAN_energies_along_it_eV": [2.14, 2.17, 1.2, 0.86, 0.64, 0.0]}], "a_sequence_of_hops_that_repeats": [1, 2], "at_the_highest_saddle": "Nearest to the guest are 3 O at 1.68 to 1.70 Å and 1 O at 1.99 Å."}, "r2SCAN_as_relaxed_by_sites_in_the_supercell_eV": {"96": 2.49, "240": 2.43, "96, for the larger cell's form and saddle": 2.5}, "structures": {"about": "The cells are the host's r²SCAN ones. The atoms are those within 4.5 Å of the guest, in Å from it, as r²SCAN relaxed them. The saddle needn't lie beside the lowest form.", "space_group": "P2_1/c (14)", "conventional_cell_ang": [[5.114, 0.0, 0.0], [0.0, 5.182, 0.0], [-0.871, 0.0, 5.223]], "supercell_ang": [[-3.373, 10.363, -10.446], [3.373, 10.363, 10.446], [14.471, 0.0, 5.223]], "lowest_form": ["Al 0.00 0.00 0.00", "O -0.82 -1.41 0.71", "O -0.21 0.91 1.55", "O -0.37 -0.57 -1.72", "O 1.69 -0.79 -0.12", "O 0.19 1.69 -0.80", "Hf 1.66 0.53 -1.87", "Hf -2.24 -0.01 1.59", "O -2.60 1.42 0.06", "Hf -1.62 -2.24 -1.19", "Hf 0.94 -2.66 1.05", "O 2.60 1.53 -0.05", "Hf 1.02 2.67 1.00", "O 1.56 -1.15 2.43", "O -3.15 -1.07 -0.15", "O 0.16 -3.22 -0.87", "Hf 3.16 0.05 1.46", "Hf -1.54 3.00 -1.16", "O 2.01 1.56 2.60", "O -1.28 -0.65 3.34", "Hf 0.48 0.38 3.62", "O -2.17 1.54 -2.56", "O 0.66 1.14 -3.51", "O -0.75 3.60 0.73", "O 2.47 -1.10 -2.82", "Hf -1.11 0.02 -3.77", "O -2.64 -1.13 -2.78", "Hf -3.77 0.42 -1.60", "O -3.08 1.54 2.67", "O 2.48 -3.63 0.02", "Hf 3.65 -2.19 -1.21", "O 3.09 1.64 -2.71", "O -0.28 -4.07 1.73"], "highest_saddle": ["Al 0.00 0.00 0.00", "O 0.66 0.48 1.46", "O 1.07 -0.60 -1.18", "O -1.69 0.11 -0.12", "O 0.00 -1.91 0.56", "Hf -0.78 -1.85 -1.58", "Hf 2.03 -1.33 0.92", "Hf -1.35 1.69 1.50", "O 0.38 1.87 -1.82", "O -0.03 2.98 0.65", "O -1.36 -0.22 -2.74", "Hf 2.30 1.05 -1.81", "O -2.20 -0.05 2.50", "O 3.33 -0.06 -0.13", "O -2.36 2.52 -0.28", "O -2.22 -2.71 -0.39", "Hf -2.95 1.04 -1.79", "Hf -3.38 -1.14 0.87", "O 2.85 2.45 -0.33", "O 2.90 -0.16 2.49", "O 0.47 -3.24 -2.04", "Hf -0.72 3.59 -1.28", "Hf 1.36 1.02 3.49", "O -0.41 2.13 3.24", "O 2.85 -2.75 -0.33", "O 1.50 0.39 -3.68", "Hf -1.11 -3.73 1.29", "Hf -0.26 1.39 -3.92", "O 0.17 -0.49 4.13", "O 2.41 2.53 2.27", "O -4.01 -0.52 -1.03", "O -1.81 2.53 -2.92", "O 2.48 -2.69 2.31", "O -2.68 -2.59 2.25", "O -0.36 -3.07 3.16", "Hf 4.01 1.44 1.30", "Hf 1.76 4.01 0.86", "Hf -1.55 -1.57 3.91"]}, "warnings_in_any_run_including_those_set_aside": {"cutoff_below_recommended": "The cutoff of 420 eV is below the recommended 500 eV.", "changed_orbitals": "An atom's p, d or f electrons moved to other orbitals or atoms between two SCF runs.", "barrier_in_doubt": "The path is highest at an end point, so it has no barrier, to the accuracy of force_tolerance.", "neb_end_point": "The first end point is at least 2.551 eV higher than another geometry on the same side of the energy maximum, so the barrier from this end point is underestimated.", "lost_moment": "An atom or the cell lost its initial magnetic moment."}, "run_times": ["a first look at one charge, with several r²SCAN relaxations side by side, in our DFT code (97 atoms): 336 s on 16 vCPUs (AMD EPYC).", "a stretch of the search, which is many r²SCAN relaxations and elastic bands, in our DFT code, 4 runs (97 to 241 atoms): 2,949 to 6,545 s each on 16 vCPUs (AMD EPYC).", "r²SCAN single point, in our DFT code, 2 runs (97 atoms): 36 to 46 s each on 16 vCPUs (AMD EPYC).", "r²SCAN single point, at the higher cutoff and on the finer mesh, in our DFT code, 2 runs (241 atoms): 103 to 147 s each on 16 vCPUs (AMD EPYC).", "relaxations in r²SCAN and then in HSE06, in our DFT code (97 atoms): 126 s on 16 vCPUs (AMD EPYC).", "elastic bands in r²SCAN and then in HSE06, with their ends' relaxations, in our DFT code (97 atoms): 564 s on 16 vCPUs (AMD EPYC).", "HSE06 single point, in our DFT code (97 atoms): 106 s on 16 vCPUs (AMD EPYC).", "r²SCAN single points that test a closed shell against spin-polarised states, in our DFT code, 3 runs (97 to 241 atoms): 98 to 301 s each on 16 vCPUs (AMD EPYC)."]}